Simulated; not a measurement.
{"material": "amorphous Ta₀.₆Y₀.₄O₂.₁ on 4H-SiC", "family": "amorphous insulators on GaN and silicon carbide", "design": {"channel": "4H-SiC", "host": "Ta", "guest": "Y", "share": 0.4, "nitrogen": 0}, "what": "one periodic stack of amorphous Ta₀.₆Y₀.₄O₂.₁ and 4H-SiC(0001), with two interfaces", "formula": "Ta18Y12C120H24O75Si120", "method": "Quenched from the melt with the learned potential PET-MAD, and partly relaxed in r²SCAN with the channel's inner planes held. The barriers use this stack's line-up, HSE06 edges for the channel, and dielectric-dependent PBE0 edges for the vibrating glass. The channel is two mirrored halves, whose backs are capped with hydrogen and face each other across a gap.", "check_against_measurements": {"summary": "Barriers for holes were compared with 18 photoemission values from three groups, mostly of simple oxides on GaN. A change of insulator within one group's values was 0.63 eV off, against 1.03 eV for predicting no change, but among the metal oxides alone it was hardly better than predicting no change. Barriers for electrons failed the same check (1.6 eV off, no better than no change), and oxynitrides, the interface's own dipole and the other properties are unchecked.", "properties": {"barrier for holes": {"bar": "missed, with an error in a change of 0.63 eV, where 0.5 was allowed and predicting no change gives 1.03", "least_change_taken_as_resolved": "0.65 eV"}}, "failed": {"barrier for electrons": "an error in a change of 1.63 eV, against a bar of 0.50 and 1.60 for predicting no change"}}, "known_limit": "Against 12 measured cases on GaN and SiC, ten of this method's conduction edges were within about 0.8 eV, as often high as low. MgO's was about 3 eV too low, and that of an oxide of Al and Ti 1.5 eV too high. So a change in the barrier for electrons between insulators was no better than predicting none.", "caveats": ["By our own rule, a cell is partly crystallised if its cations' strongest Bragg peak is over half a perfect crystal's. Glassy ones have 0.15 to 0.4 of it, and some lie between.", "The hybrid's gaps of these glasses can miss those of real films by about 2 eV either way. Silica's is 9.9 eV against a measured 8.9 (Afanas'ev and Stesmans, 2000), and MgO's barriers on GaN are 2.3 eV for holes and 0.1 for electrons, against a measured 1.2 and 2.8 (Supardan and colleagues, 2019)."], "quench_ps": 13.8, "partly_crystallised": false, "strongest_bragg_peak_of_the_cations": 0.403, "barriers_ev": {"electrons": 0.312, "holes": 2.309}, "r2scan_gap_at_one_k_point_ev": 2.569, "largest_force_left_ev_angstrom": 0.079, "structure_from_learned_potential": {"lattice_angstrom": [[9.228, 5.328, 0.0], [-9.228, 5.328, 0.0], [0.0, 0.0, 44.986]], "sites_fractional": [["Si", 0.0041, 0.5047, 0.6099], ["Si", 0.1637, 0.8368, 0.6104], ["Si", 0.9973, 0.0015, 0.6101], ["Si", 0.1664, 0.334, 0.6069], ["Si", 0.3305, 0.6662, 0.6076], ["Si", 0.3348, 0.1676, 0.6098], ["Si", 0.4984, 0.4998, 0.6104], ["Si", 0.6588, 0.8341, 0.608], ["Si", 0.4919, 0.9949, 0.6092], ["Si", 0.6674, 0.3334, 0.6112], ["Si", 0.8317, 0.6704, 0.6104], ["Si", 0.8308, 0.1674, 0.6104], ["C", 0.1659, 0.6707, 0.5954], ["C", 0.3295, 0.0003, 0.5953], ["C", 0.1669, 0.1668, 0.5958], ["C", 0.3331, 0.5008, 0.5946], ["C", 0.4947, 0.8323, 0.594], ["C", 0.5007, 0.334, 0.5959], ["C", 0.6647, 0.6681, 0.5959], ["C", 0.83, 0.0011, 0.5956], ["C", 0.663, 0.1645, 0.5966], ["C", 0.8346, 0.5025, 0.597], ["C", 0.998, 0.8346, 0.5957], ["C", 0.9977, 0.3345, 0.5956], ["Si", 0.1662, 0.6677, 0.5533], ["Si", 0.3325, 0.0, 0.5534], ["Si", 0.167, 0.1663, 0.5534], ["Si", 0.3338, 0.5002, 0.5529], ["Si", 0.4991, 0.8333, 0.5526], ["Si", 0.5002, 0.3333, 0.5538], ["Si", 0.6665, 0.6667, 0.5536], ["Si", 0.8327, 0.0003, 0.5535], ["Si", 0.6659, 0.1662, 0.5539], ["Si", 0.8336, 0.5006, 0.5541], ["Si", 0.9996, 0.8334, 0.5537], ["Si", 0.999, 0.3335, 0.5533], ["C", 0.1667, 0.5, 0.5393], ["C", 0.3333, 0.8333, 0.5393], ["C", 0.1667, 1.0, 0.5393], ["C", 0.3333, 0.3333, 0.5393], ["C", 0.5, 0.6667, 0.5393], ["C", 0.5, 0.1667, 0.5393], ["C", 0.6667, 0.5, 0.5393], ["C", 0.8333, 0.8333, 0.5393], ["C", 0.6667, 1.0, 0.5393], ["C", 0.8333, 0.3333, 0.5393], ["C", 0.0, 0.6667, 0.5393], ["C", 0.0, 0.1667, 0.5393], ["Si", 0.1667, 0.5, 0.4972], ["Si", 0.3333, 0.8333, 0.4972], ["Si", 0.1667, 1.0, 0.4972], ["Si", 0.3333, 0.3333, 0.4972], ["Si", 0.5, 0.6667, 0.4972], ["Si", 0.5, 0.1667, 0.4972], ["Si", 0.6667, 0.5, 0.4972], ["Si", 0.8333, 0.8333, 0.4972], ["Si", 0.6667, 1.0, 0.4972], ["Si", 0.8333, 0.3333, 0.4972], ["Si", 0.0, 0.6667, 0.4972], ["Si", 0.0, 0.1667, 0.4972], ["C", 0.1667, 0.6667, 0.4832], ["C", 0.3333, 0.0, 0.4832], ["C", 0.1667, 0.1667, 0.4832], ["C", 0.3333, 0.5, 0.4832], ["C", 0.5, 0.8333, 0.4832], ["C", 0.5, 0.3333, 0.4832], ["C", 0.6667, 0.6667, 0.4832], ["C", 0.8333, 0.0, 0.4832], ["C", 0.6667, 0.1667, 0.4832], ["C", 0.8333, 0.5, 0.4832], ["C", 0.0, 0.8333, 0.4832], ["C", 0.0, 0.3333, 0.4832], ["Si", 0.1667, 0.6667, 0.4412], ["Si", 0.3333, 0.0, 0.4412], ["Si", 0.1667, 0.1667, 0.4412], ["Si", 0.3333, 0.5, 0.4412], ["Si", 0.5, 0.8333, 0.4412], ["Si", 0.5, 0.3333, 0.4412], ["Si", 0.6667, 0.6667, 0.4412], ["Si", 0.8333, 0.0, 0.4412], ["Si", 0.6667, 0.1667, 0.4412], ["Si", 0.8333, 0.5, 0.4412], ["Si", 0.0, 0.8333, 0.4412], ["Si", 0.0, 0.3333, 0.4412], ["C", 1.0, 0.5, 0.4274], ["C", 0.1667, 0.8333, 0.4274], ["C", 0.0, 0.0, 0.4274], ["C", 0.1667, 0.3333, 0.4274], ["C", 0.3333, 0.6667, 0.4274], ["C", 0.3333, 0.1667, 0.4274], ["C", 0.5, 0.5, 0.4274], ["C", 0.6667, 0.8333, 0.4274], ["C", 0.5, 1.0, 0.4274], ["C", 0.6667, 0.3333, 0.4274], ["C", 0.8333, 0.6667, 0.4274], ["C", 0.8333, 0.1667, 0.4274], ["Si", 1.0, 0.5, 0.3853], ["Si", 0.1667, 0.8333, 0.3853], ["Si", 0.0, 0.0, 0.3853], ["Si", 0.1667, 0.3333, 0.3853], ["Si", 0.3333, 0.6667, 0.3853], ["Si", 0.3333, 0.1667, 0.3853], ["Si", 0.5, 0.5, 0.3853], ["Si", 0.6667, 0.8333, 0.3853], ["Si", 0.5, 1.0, 0.3853], ["Si", 0.6667, 0.3333, 0.3853], ["Si", 0.8333, 0.6667, 0.3853], ["Si", 0.8333, 0.1667, 0.3853], ["C", 0.1667, 0.6667, 0.3713], ["C", 0.3333, 0.0, 0.3713], ["C", 0.1667, 0.1667, 0.3713], ["C", 0.3333, 0.5, 0.3713], ["C", 0.5, 0.8333, 0.3713], ["C", 0.5, 0.3333, 0.3713], ["C", 0.6667, 0.6667, 0.3713], ["C", 0.8333, 0.0, 0.3713], ["C", 0.6667, 0.1667, 0.3713], ["C", 0.8333, 0.5, 0.3713], ["C", 0.0, 0.8333, 0.3713], ["C", 0.0, 0.3333, 0.3713], ["H", 0.1667, 0.6667, 0.3475], ["H", 0.3333, 0.0, 0.3475], ["H", 0.1667, 0.1667, 0.3475], ["H", 0.3333, 0.5, 0.3475], ["H", 0.5, 0.8333, 0.3475], ["H", 0.5, 0.3333, 0.3475], ["H", 0.6667, 0.6667, 0.3475], ["H", 0.8333, 0.0, 0.3475], ["H", 0.6667, 0.1667, 0.3475], ["H", 0.8333, 0.5, 0.3475], ["H", 0.0, 0.8333, 0.3475], ["H", 0.0, 0.3333, 0.3475], ["Si", 0.0019, 0.5044, 0.001], ["Si", 0.1708, 0.8379, 0.0027], ["Si", 0.9982, 0.998, 0.9981], ["Si", 0.1699, 0.3439, 0.9969], ["Si", 0.3313, 0.6685, 0.0014], ["Si", 0.3383, 0.1711, 0.0002], ["Si", 0.5073, 0.5061, 0.9977], ["Si", 0.6721, 0.8411, 0.9999], ["Si", 0.5005, 0.0043, 0.9996], ["Si", 0.671, 0.3365, 0.9991], ["Si", 0.8413, 0.6707, 0.0004], ["Si", 0.8403, 0.1683, 0.9987], ["C", 0.1675, 0.6695, 0.0156], ["C", 0.3374, 0.0049, 0.015], ["C", 0.1668, 0.1708, 0.0106], ["C", 0.3376, 0.5031, 0.0129], ["C", 0.5014, 0.8367, 0.0132], ["C", 0.5039, 0.3381, 0.0135], ["C", 0.6724, 0.6725, 0.0129], ["C", 0.8378, 0.0034, 0.0142], ["C", 0.6709, 0.168, 0.0125], ["C", 0.8354, 0.5026, 0.0144], ["C", 0.0032, 0.8379, 0.0146], ["C", 0.0029, 0.3366, 0.0133], ["Si", 0.1665, 0.6668, 0.0568], ["Si", 0.3345, 0.0012, 0.0565], ["Si", 0.1662, 0.1677, 0.0547], ["Si", 0.334, 0.4998, 0.0553], ["Si", 0.5004, 0.8341, 0.0557], ["Si", 0.5008, 0.3345, 0.0555], ["Si", 0.6675, 0.6675, 0.0554], ["Si", 0.8344, 0.0005, 0.0559], ["Si", 0.6675, 0.1668, 0.0553], ["Si", 0.8333, 0.5003, 0.0561], ["Si", 1.0, 0.8343, 0.0562], ["Si", 0.0005, 0.3335, 0.0555], ["C", 0.1667, 0.5, 0.0698], ["C", 0.3333, 0.8333, 0.0698], ["C", 0.1667, 1.0, 0.0698], ["C", 0.3333, 0.3333, 0.0698], ["C", 0.5, 0.6667, 0.0698], ["C", 0.5, 0.1667, 0.0698], ["C", 0.6667, 0.5, 0.0698], ["C", 0.8333, 0.8333, 0.0698], ["C", 0.6667, 1.0, 0.0698], ["C", 0.8333, 0.3333, 0.0698], ["C", 0.0, 0.6667, 0.0698], ["C", 0.0, 0.1667, 0.0698], ["Si", 0.1667, 0.5, 0.1119], ["Si", 0.3333, 0.8333, 0.1119], ["Si", 0.1667, 1.0, 0.1119], ["Si", 0.3333, 0.3333, 0.1119], ["Si", 0.5, 0.6667, 0.1119], ["Si", 0.5, 0.1667, 0.1119], ["Si", 0.6667, 0.5, 0.1119], ["Si", 0.8333, 0.8333, 0.1119], ["Si", 0.6667, 1.0, 0.1119], ["Si", 0.8333, 0.3333, 0.1119], ["Si", 0.0, 0.6667, 0.1119], ["Si", 0.0, 0.1667, 0.1119], ["C", 0.1667, 0.6667, 0.126], ["C", 0.3333, 0.0, 0.126], ["C", 0.1667, 0.1667, 0.126], ["C", 0.3333, 0.5, 0.126], ["C", 0.5, 0.8333, 0.126], ["C", 0.5, 0.3333, 0.126], ["C", 0.6667, 0.6667, 0.126], ["C", 0.8333, 0.0, 0.126], ["C", 0.6667, 0.1667, 0.126], ["C", 0.8333, 0.5, 0.126], ["C", 0.0, 0.8333, 0.126], ["C", 0.0, 0.3333, 0.126], ["Si", 0.1667, 0.6667, 0.1679], ["Si", 0.3333, 0.0, 0.1679], ["Si", 0.1667, 0.1667, 0.1679], ["Si", 0.3333, 0.5, 0.1679], ["Si", 0.5, 0.8333, 0.1679], ["Si", 0.5, 0.3333, 0.1679], ["Si", 0.6667, 0.6667, 0.1679], ["Si", 0.8333, 0.0, 0.1679], ["Si", 0.6667, 0.1667, 0.1679], ["Si", 0.8333, 0.5, 0.1679], ["Si", 0.0, 0.8333, 0.1679], ["Si", 0.0, 0.3333, 0.1679], ["C", 1.0, 0.5, 0.1818], ["C", 0.1667, 0.8333, 0.1818], ["C", 0.0, 0.0, 0.1818], ["C", 0.1667, 0.3333, 0.1818], ["C", 0.3333, 0.6667, 0.1818], ["C", 0.3333, 0.1667, 0.1818], ["C", 0.5, 0.5, 0.1818], ["C", 0.6667, 0.8333, 0.1818], ["C", 0.5, 1.0, 0.1818], ["C", 0.6667, 0.3333, 0.1818], ["C", 0.8333, 0.6667, 0.1818], ["C", 0.8333, 0.1667, 0.1818], ["Si", 1.0, 0.5, 0.2239], ["Si", 0.1667, 0.8333, 0.2239], ["Si", 0.0, 0.0, 0.2239], ["Si", 0.1667, 0.3333, 0.2239], ["Si", 0.3333, 0.6667, 0.2239], ["Si", 0.3333, 0.1667, 0.2239], ["Si", 0.5, 0.5, 0.2239], ["Si", 0.6667, 0.8333, 0.2239], ["Si", 0.5, 1.0, 0.2239], ["Si", 0.6667, 0.3333, 0.2239], ["Si", 0.8333, 0.6667, 0.2239], ["Si", 0.8333, 0.1667, 0.2239], ["C", 0.1667, 0.6667, 0.2379], ["C", 0.3333, 0.0, 0.2379], ["C", 0.1667, 0.1667, 0.2379], ["C", 0.3333, 0.5, 0.2379], ["C", 0.5, 0.8333, 0.2379], ["C", 0.5, 0.3333, 0.2379], ["C", 0.6667, 0.6667, 0.2379], ["C", 0.8333, 0.0, 0.2379], ["C", 0.6667, 0.1667, 0.2379], ["C", 0.8333, 0.5, 0.2379], ["C", 0.0, 0.8333, 0.2379], ["C", 0.0, 0.3333, 0.2379], ["H", 0.1667, 0.6667, 0.2617], ["H", 0.3333, 0.0, 0.2617], ["H", 0.1667, 0.1667, 0.2617], ["H", 0.3333, 0.5, 0.2617], ["H", 0.5, 0.8333, 0.2617], ["H", 0.5, 0.3333, 0.2617], ["H", 0.6667, 0.6667, 0.2617], ["H", 0.8333, 0.0, 0.2617], ["H", 0.6667, 0.1667, 0.2617], ["H", 0.8333, 0.5, 0.2617], ["H", 0.0, 0.8333, 0.2617], ["H", 0.0, 0.3333, 0.2617], ["O", 0.7645, 0.12, 0.9066], ["O", 0.988, 0.0665, 0.9048], ["O", 0.035, 0.5221, 0.6469], ["O", 0.6904, 0.8449, 0.9099], ["O", 0.8506, 0.3453, 0.7889], ["O", 0.1607, 0.4861, 0.7452], ["O", 0.6417, 0.203, 0.8548], ["O", 0.6035, 0.3876, 0.7592], ["O", 0.7658, 0.0481, 0.8223], ["O", 0.4413, 0.1625, 0.7018], ["O", 0.69, 0.717, 0.7621], ["Y", 0.316, 0.783, 0.8685], ["O", 0.5263, 0.5143, 0.7177], ["O", 0.5095, 0.7323, 0.8608], ["O", 0.3424, 0.1586, 0.6468], ["Y", 0.674, 0.8928, 0.7466], ["Y", 0.6788, 0.4942, 0.9335], ["O", 0.5847, 0.5126, 0.8866], ["Ta", 0.8469, 0.0187, 0.9323], ["O", 0.9335, 0.3018, 0.846], ["O", 0.9738, 0.9714, 0.9611], ["Ta", 0.0378, 0.4913, 0.8167], ["O", 0.32, 0.923, 0.7551], ["O", 0.6164, 0.0247, 0.689], ["Y", 0.521, 0.1442, 0.7476], ["Ta", 0.8399, 0.2843, 0.8826], ["O", 0.3038, 0.6277, 0.9095], ["Ta", 0.9618, 0.1606, 0.8073], ["O", 0.147, 0.9921, 0.6998], ["Ta", 0.2458, 0.7276, 0.7513], ["Y", 0.9643, 0.6498, 0.6816], ["O", 0.2105, 0.3463, 0.7001], ["Ta", 0.4752, 0.8172, 0.6749], ["O", 0.4151, 0.7034, 0.7495], ["O", 0.6747, 0.3353, 0.6471], ["Ta", 0.0305, 0.8006, 0.9347], ["O", 0.3506, 0.1618, 0.9643], ["Y", 0.1358, 0.0491, 0.8701], ["Y", 0.484, 0.8099, 0.9349], ["O", 0.3391, 0.8617, 0.6945], ["Y", 0.8152, 0.8604, 0.674], ["O", 0.5984, 0.0098, 0.7743], ["O", 0.5269, 0.5173, 0.9618], ["Ta", 0.1457, 0.5138, 0.9355], ["O", 0.4961, 0.4948, 0.6461], ["O", 0.9427, 0.0875, 0.7682], ["Ta", 0.3314, 0.4862, 0.7323], ["Ta", 0.8034, 0.1757, 0.6896], ["O", 0.091, 0.6678, 0.7232], ["O", 0.8616, 0.157, 0.9626], ["Ta", 0.1679, 0.4708, 0.672], ["O", 0.1454, 0.8578, 0.863], ["O", 0.0563, 0.0924, 0.8287], ["O", 0.1927, 0.9881, 0.918], ["O", 0.4603, 0.9627, 0.6449], ["O", 0.3131, 0.6666, 0.9652], ["O", 0.4856, 0.0006, 0.9623], ["Ta", 0.5977, 0.0631, 0.8152], ["O", 0.1686, 0.3465, 0.6435], ["O", 0.8529, 0.7508, 0.711], ["O", 0.8486, 0.5757, 0.7665], ["O", 0.4157, 0.9358, 0.9073], ["O", 0.9883, 0.002, 0.6456], ["O", 0.834, 0.6828, 0.6472], ["O", 0.2862, 0.3158, 0.752], ["Ta", 0.716, 0.4201, 0.7957], ["O", 0.8644, 0.6735, 0.9638], ["O", 0.781, 0.4259, 0.8886], ["O", 0.1226, 0.5896, 0.8513], ["O", 0.1695, 0.8433, 0.9666], ["Ta", 0.5553, 0.3251, 0.8663], ["O", 0.3296, 0.6123, 0.6951], ["O", 0.0103, 0.3858, 0.9066], ["O", 0.9847, 0.3826, 0.694], ["Ta", 0.7191, 0.5938, 0.7372], ["Ta", 0.3921, 0.0726, 0.9317], ["O", 0.0796, 0.6747, 0.9169], ["O", 0.1026, 0.3624, 0.8024], ["O", 0.1426, 0.6423, 0.7876], ["O", 0.1702, 0.3773, 0.9604], ["O", 0.7721, 0.4829, 0.706], ["Y", 0.5484, 0.3787, 0.6781], ["O", 0.8106, 0.7696, 0.8522], ["O", 0.5642, 0.2095, 0.7978], ["O", 0.5099, 0.2423, 0.9103], ["Y", 0.9439, 0.6639, 0.8666], ["O", 0.1605, 0.8449, 0.6475], ["O", 0.8853, 0.5399, 0.8239], ["Y", 0.9314, 0.4397, 0.7409], ["O", 0.679, 0.3422, 0.9635], ["O", 0.3265, 0.6591, 0.6447], ["Ta", 0.2985, 0.0061, 0.6774], ["O", 0.8653, 0.7293, 0.9087], ["O", 0.363, 0.2141, 0.8603], ["Ta", 0.6564, 0.7163, 0.8768], ["O", 0.8342, 0.1744, 0.6472], ["O", 0.8845, 0.0667, 0.7049], ["O", 0.613, 0.4346, 0.8299], ["O", 0.6783, 0.8655, 0.9637], ["O", 0.6055, 0.799, 0.7009], ["O", 0.433, 0.917, 0.8298], ["Y", 0.1039, 0.1407, 0.7283], ["O", 0.7487, 0.2258, 0.7271], ["O", 0.0142, 0.514, 0.9649], ["O", 0.634, 0.8346, 0.6445]]}, "structure_after_r2scan": {"lattice_angstrom": [[9.228, 5.328, 0.0], [-9.228, 5.328, 0.0], [0.0, 0.0, 44.986]], "sites_fractional": [["Si", 0.0034, 0.5027, 0.6104], ["Si", 0.163, 0.834, 0.6097], ["Si", 0.9958, 0.9987, 0.6101], ["Si", 0.1656, 0.3318, 0.6068], ["Si", 0.33, 0.6639, 0.6074], ["Si", 0.3338, 0.1654, 0.6094], ["Si", 0.4983, 0.4975, 0.6104], ["Si", 0.6577, 0.8319, 0.6077], ["Si", 0.4906, 0.9932, 0.6092], ["Si", 0.6665, 0.3306, 0.611], ["Si", 0.8316, 0.6684, 0.6109], ["Si", 0.8297, 0.1648, 0.6099], ["C", 0.1651, 0.668, 0.5953], ["C", 0.3291, 0.9986, 0.595], ["C", 0.1656, 0.1646, 0.5958], ["C", 0.3327, 0.4987, 0.5946], ["C", 0.494, 0.831, 0.594], ["C", 0.5002, 0.3322, 0.5959], ["C", 0.6645, 0.6663, 0.5961], ["C", 0.8291, 0.9989, 0.5956], ["C", 0.6621, 0.1623, 0.5965], ["C", 0.8339, 0.5005, 0.5974], ["C", 0.9971, 0.8325, 0.5956], ["C", 0.997, 0.3328, 0.5958], ["Si", 0.166, 0.6671, 0.5532], ["Si", 0.3325, 0.9998, 0.5532], ["Si", 0.1667, 0.1658, 0.5534], ["Si", 0.3339, 0.4999, 0.5529], ["Si", 0.4989, 0.8331, 0.5526], ["Si", 0.5001, 0.333, 0.5538], ["Si", 0.6666, 0.6664, 0.5537], ["Si", 0.8325, 0.9998, 0.5535], ["Si", 0.6655, 0.1656, 0.5539], ["Si", 0.8337, 0.5004, 0.5542], ["Si", 0.9993, 0.833, 0.5537], ["Si", 0.9988, 0.3333, 0.5534], ["C", 0.1667, 0.5, 0.5393], ["C", 0.3333, 0.8333, 0.5393], ["C", 0.1667, 1.0, 0.5393], ["C", 0.3333, 0.3333, 0.5393], ["C", 0.5, 0.6667, 0.5393], ["C", 0.5, 0.1667, 0.5393], ["C", 0.6667, 0.5, 0.5393], ["C", 0.8333, 0.8333, 0.5393], ["C", 0.6667, 1.0, 0.5393], ["C", 0.8333, 0.3333, 0.5393], ["C", 0.0, 0.6667, 0.5393], ["C", 0.0, 0.1667, 0.5393], ["Si", 0.1667, 0.5, 0.4972], ["Si", 0.3333, 0.8333, 0.4972], ["Si", 0.1667, 1.0, 0.4972], ["Si", 0.3333, 0.3333, 0.4972], ["Si", 0.5, 0.6667, 0.4972], ["Si", 0.5, 0.1667, 0.4972], ["Si", 0.6667, 0.5, 0.4972], ["Si", 0.8333, 0.8333, 0.4972], ["Si", 0.6667, 1.0, 0.4972], ["Si", 0.8333, 0.3333, 0.4972], ["Si", 0.0, 0.6667, 0.4972], ["Si", 0.0, 0.1667, 0.4972], ["C", 0.1667, 0.6667, 0.4832], ["C", 0.3333, 0.0, 0.4832], ["C", 0.1667, 0.1667, 0.4832], ["C", 0.3333, 0.5, 0.4832], ["C", 0.5, 0.8333, 0.4832], ["C", 0.5, 0.3333, 0.4832], ["C", 0.6667, 0.6667, 0.4832], ["C", 0.8333, 0.0, 0.4832], ["C", 0.6667, 0.1667, 0.4832], ["C", 0.8333, 0.5, 0.4832], ["C", 0.0, 0.8333, 0.4832], ["C", 0.0, 0.3333, 0.4832], ["Si", 0.1667, 0.6667, 0.4412], ["Si", 0.3333, 0.0, 0.4412], ["Si", 0.1667, 0.1667, 0.4412], ["Si", 0.3333, 0.5, 0.4412], ["Si", 0.5, 0.8333, 0.4412], ["Si", 0.5, 0.3333, 0.4412], ["Si", 0.6667, 0.6667, 0.4412], ["Si", 0.8333, 0.0, 0.4412], ["Si", 0.6667, 0.1667, 0.4412], ["Si", 0.8333, 0.5, 0.4412], ["Si", 0.0, 0.8333, 0.4412], ["Si", 0.0, 0.3333, 0.4412], ["C", 1.0, 0.5, 0.4274], ["C", 0.1667, 0.8333, 0.4274], ["C", 0.0, 0.0, 0.4274], ["C", 0.1667, 0.3333, 0.4274], ["C", 0.3333, 0.6667, 0.4274], ["C", 0.3333, 0.1667, 0.4274], ["C", 0.5, 0.5, 0.4274], ["C", 0.6667, 0.8333, 0.4274], ["C", 0.5, 1.0, 0.4274], ["C", 0.6667, 0.3333, 0.4274], ["C", 0.8333, 0.6667, 0.4274], ["C", 0.8333, 0.1667, 0.4274], ["Si", 1.0, 0.5, 0.3853], ["Si", 0.1667, 0.8333, 0.3853], ["Si", 0.0, 0.0, 0.3853], ["Si", 0.1667, 0.3333, 0.3853], ["Si", 0.3333, 0.6667, 0.3853], ["Si", 0.3333, 0.1667, 0.3853], ["Si", 0.5, 0.5, 0.3853], ["Si", 0.6667, 0.8333, 0.3853], ["Si", 0.5, 1.0, 0.3853], ["Si", 0.6667, 0.3333, 0.3853], ["Si", 0.8333, 0.6667, 0.3853], ["Si", 0.8333, 0.1667, 0.3853], ["C", 0.1667, 0.6667, 0.3713], ["C", 0.3333, 0.0, 0.3713], ["C", 0.1667, 0.1667, 0.3713], ["C", 0.3333, 0.5, 0.3713], ["C", 0.5, 0.8333, 0.3713], ["C", 0.5, 0.3333, 0.3713], ["C", 0.6667, 0.6667, 0.3713], ["C", 0.8333, 0.0, 0.3713], ["C", 0.6667, 0.1667, 0.3713], ["C", 0.8333, 0.5, 0.3713], ["C", 0.0, 0.8333, 0.3713], ["C", 0.0, 0.3333, 0.3713], ["H", 0.1667, 0.6667, 0.3475], ["H", 0.3333, 0.0, 0.3475], ["H", 0.1667, 0.1667, 0.3475], ["H", 0.3333, 0.5, 0.3475], ["H", 0.5, 0.8333, 0.3475], ["H", 0.5, 0.3333, 0.3475], ["H", 0.6667, 0.6667, 0.3475], ["H", 0.8333, 0.0, 0.3475], ["H", 0.6667, 0.1667, 0.3475], ["H", 0.8333, 0.5, 0.3475], ["H", 0.0, 0.8333, 0.3475], ["H", 0.0, 0.3333, 0.3475], ["Si", 0.0008, 0.5007, 0.0011], ["Si", 0.1692, 0.8342, 0.0026], ["Si", 0.997, 0.9948, 0.9985], ["Si", 0.1689, 0.3394, 0.9975], ["Si", 0.3302, 0.665, 0.0013], ["Si", 0.337, 0.1673, 0.9999], ["Si", 0.506, 0.5026, 0.9978], ["Si", 0.6709, 0.8381, 0.0002], ["Si", 0.4992, 0.0006, 0.9997], ["Si", 0.6698, 0.3326, 0.9994], ["Si", 0.8397, 0.6673, 0.0004], ["Si", 0.8391, 0.1648, 0.9987], ["C", 0.1666, 0.6666, 0.0154], ["C", 0.3357, 0.0015, 0.0148], ["C", 0.1663, 0.1677, 0.0106], ["C", 0.3367, 0.5002, 0.0129], ["C", 0.4999, 0.8334, 0.0132], ["C", 0.5023, 0.3345, 0.0134], ["C", 0.6714, 0.6697, 0.0128], ["C", 0.8368, 0.0006, 0.0144], ["C", 0.6699, 0.1647, 0.0125], ["C", 0.8345, 0.4995, 0.0144], ["C", 0.0022, 0.8346, 0.0145], ["C", 0.0018, 0.3335, 0.0133], ["Si", 0.1663, 0.6664, 0.0567], ["Si", 0.3342, 0.0005, 0.0563], ["Si", 0.1661, 0.1671, 0.0548], ["Si", 0.3339, 0.4993, 0.0553], ["Si", 0.5, 0.8334, 0.0557], ["Si", 0.5004, 0.3338, 0.0554], ["Si", 0.6675, 0.667, 0.0554], ["Si", 0.8342, 0.0001, 0.0559], ["Si", 0.6673, 0.1661, 0.0553], ["Si", 0.8333, 0.4998, 0.056], ["Si", 0.9997, 0.8337, 0.0562], ["Si", 0.0002, 0.3329, 0.0555], ["C", 0.1667, 0.5, 0.0698], ["C", 0.3333, 0.8333, 0.0698], ["C", 0.1667, 1.0, 0.0698], ["C", 0.3333, 0.3333, 0.0698], ["C", 0.5, 0.6667, 0.0698], ["C", 0.5, 0.1667, 0.0698], ["C", 0.6667, 0.5, 0.0698], ["C", 0.8333, 0.8333, 0.0698], ["C", 0.6667, 1.0, 0.0698], ["C", 0.8333, 0.3333, 0.0698], ["C", 0.0, 0.6667, 0.0698], ["C", 0.0, 0.1667, 0.0698], ["Si", 0.1667, 0.5, 0.1119], ["Si", 0.3333, 0.8333, 0.1119], ["Si", 0.1667, 1.0, 0.1119], ["Si", 0.3333, 0.3333, 0.1119], ["Si", 0.5, 0.6667, 0.1119], ["Si", 0.5, 0.1667, 0.1119], ["Si", 0.6667, 0.5, 0.1119], ["Si", 0.8333, 0.8333, 0.1119], ["Si", 0.6667, 1.0, 0.1119], ["Si", 0.8333, 0.3333, 0.1119], ["Si", 0.0, 0.6667, 0.1119], ["Si", 0.0, 0.1667, 0.1119], ["C", 0.1667, 0.6667, 0.126], ["C", 0.3333, 0.0, 0.126], ["C", 0.1667, 0.1667, 0.126], ["C", 0.3333, 0.5, 0.126], ["C", 0.5, 0.8333, 0.126], ["C", 0.5, 0.3333, 0.126], ["C", 0.6667, 0.6667, 0.126], ["C", 0.8333, 0.0, 0.126], ["C", 0.6667, 0.1667, 0.126], ["C", 0.8333, 0.5, 0.126], ["C", 0.0, 0.8333, 0.126], ["C", 0.0, 0.3333, 0.126], ["Si", 0.1667, 0.6667, 0.1679], ["Si", 0.3333, 0.0, 0.1679], ["Si", 0.1667, 0.1667, 0.1679], ["Si", 0.3333, 0.5, 0.1679], ["Si", 0.5, 0.8333, 0.1679], ["Si", 0.5, 0.3333, 0.1679], ["Si", 0.6667, 0.6667, 0.1679], ["Si", 0.8333, 0.0, 0.1679], ["Si", 0.6667, 0.1667, 0.1679], ["Si", 0.8333, 0.5, 0.1679], ["Si", 0.0, 0.8333, 0.1679], ["Si", 0.0, 0.3333, 0.1679], ["C", 1.0, 0.5, 0.1818], ["C", 0.1667, 0.8333, 0.1818], ["C", 0.0, 0.0, 0.1818], ["C", 0.1667, 0.3333, 0.1818], ["C", 0.3333, 0.6667, 0.1818], ["C", 0.3333, 0.1667, 0.1818], ["C", 0.5, 0.5, 0.1818], ["C", 0.6667, 0.8333, 0.1818], ["C", 0.5, 1.0, 0.1818], ["C", 0.6667, 0.3333, 0.1818], ["C", 0.8333, 0.6667, 0.1818], ["C", 0.8333, 0.1667, 0.1818], ["Si", 1.0, 0.5, 0.2239], ["Si", 0.1667, 0.8333, 0.2239], ["Si", 0.0, 0.0, 0.2239], ["Si", 0.1667, 0.3333, 0.2239], ["Si", 0.3333, 0.6667, 0.2239], ["Si", 0.3333, 0.1667, 0.2239], ["Si", 0.5, 0.5, 0.2239], ["Si", 0.6667, 0.8333, 0.2239], ["Si", 0.5, 1.0, 0.2239], ["Si", 0.6667, 0.3333, 0.2239], ["Si", 0.8333, 0.6667, 0.2239], ["Si", 0.8333, 0.1667, 0.2239], ["C", 0.1667, 0.6667, 0.2379], ["C", 0.3333, 0.0, 0.2379], ["C", 0.1667, 0.1667, 0.2379], ["C", 0.3333, 0.5, 0.2379], ["C", 0.5, 0.8333, 0.2379], ["C", 0.5, 0.3333, 0.2379], ["C", 0.6667, 0.6667, 0.2379], ["C", 0.8333, 0.0, 0.2379], ["C", 0.6667, 0.1667, 0.2379], ["C", 0.8333, 0.5, 0.2379], ["C", 0.0, 0.8333, 0.2379], ["C", 0.0, 0.3333, 0.2379], ["H", 0.1667, 0.6667, 0.2617], ["H", 0.3333, 0.0, 0.2617], ["H", 0.1667, 0.1667, 0.2617], ["H", 0.3333, 0.5, 0.2617], ["H", 0.5, 0.8333, 0.2617], ["H", 0.5, 0.3333, 0.2617], ["H", 0.6667, 0.6667, 0.2617], ["H", 0.8333, 0.0, 0.2617], ["H", 0.6667, 0.1667, 0.2617], ["H", 0.8333, 0.5, 0.2617], ["H", 0.0, 0.8333, 0.2617], ["H", 0.0, 0.3333, 0.2617], ["O", 0.7584, 0.104, 0.907], ["O", 0.9827, 0.0498, 0.9045], ["O", 0.035, 0.5186, 0.6476], ["O", 0.693, 0.8296, 0.9112], ["O", 0.8494, 0.3297, 0.7882], ["O", 0.1559, 0.4691, 0.745], ["O", 0.6406, 0.1865, 0.8546], ["O", 0.6045, 0.3716, 0.7586], ["O", 0.7688, 0.034, 0.8217], ["O", 0.4368, 0.1539, 0.7017], ["O", 0.6857, 0.6994, 0.7636], ["Y", 0.3176, 0.7688, 0.8683], ["O", 0.5248, 0.5006, 0.7184], ["O", 0.5162, 0.723, 0.8627], ["O", 0.3422, 0.1554, 0.6465], ["Y", 0.6756, 0.8748, 0.7465], ["Y", 0.6738, 0.4835, 0.9342], ["O", 0.5838, 0.4976, 0.8865], ["Ta", 0.8455, 0.0089, 0.9331], ["O", 0.9337, 0.286, 0.8467], ["O", 0.9723, 0.966, 0.9614], ["Ta", 0.0357, 0.4714, 0.8173], ["O", 0.3231, 0.905, 0.7554], ["O", 0.6144, 0.011, 0.6887], ["Y", 0.5195, 0.1287, 0.7472], ["Ta", 0.8392, 0.2693, 0.8831], ["O", 0.3019, 0.6159, 0.9096], ["Ta", 0.9631, 0.1401, 0.8059], ["O", 0.1408, 0.9642, 0.6976], ["Ta", 0.2454, 0.7089, 0.7524], ["Y", 0.9824, 0.6776, 0.6835], ["O", 0.2101, 0.3345, 0.6994], ["Ta", 0.4714, 0.8053, 0.6749], ["O", 0.4124, 0.6823, 0.7499], ["O", 0.6712, 0.327, 0.647], ["Ta", 0.0274, 0.7885, 0.9345], ["O", 0.3468, 0.1545, 0.9638], ["Y", 0.1338, 0.0325, 0.8698], ["Y", 0.4836, 0.8008, 0.9345], ["O", 0.3364, 0.8514, 0.6939], ["Y", 0.8083, 0.8531, 0.6734], ["O", 0.6013, 0.9949, 0.7736], ["O", 0.525, 0.5118, 0.9619], ["Ta", 0.1451, 0.5045, 0.9361], ["O", 0.4973, 0.4913, 0.6463], ["O", 0.9423, 0.0661, 0.7668], ["Ta", 0.3243, 0.4656, 0.7321], ["Ta", 0.8007, 0.1668, 0.689], ["O", 0.0925, 0.6569, 0.7241], ["O", 0.8607, 0.1514, 0.9625], ["Ta", 0.1635, 0.4633, 0.6716], ["O", 0.146, 0.8423, 0.8629], ["O", 0.0589, 0.0736, 0.8273], ["O", 0.1883, 0.9759, 0.9175], ["O", 0.4552, 0.9604, 0.6452], ["O", 0.3119, 0.6607, 0.9649], ["O", 0.4826, 0.9924, 0.9623], ["Ta", 0.5995, 0.0473, 0.8147], ["O", 0.1681, 0.3415, 0.6434], ["O", 0.8467, 0.7513, 0.7127], ["O", 0.8453, 0.5626, 0.7673], ["O", 0.4098, 0.9228, 0.9073], ["O", 0.9838, 0.9958, 0.6457], ["O", 0.8348, 0.6793, 0.6478], ["O", 0.2785, 0.293, 0.7509], ["Ta", 0.7144, 0.4028, 0.7957], ["O", 0.8619, 0.6674, 0.9636], ["O", 0.7789, 0.4097, 0.8884], ["O", 0.1247, 0.5744, 0.8513], ["O", 0.1671, 0.8373, 0.9662], ["Ta", 0.5557, 0.3096, 0.8666], ["O", 0.324, 0.6012, 0.6953], ["O", 0.0075, 0.3735, 0.9074], ["O", 0.9834, 0.3665, 0.6942], ["Ta", 0.7171, 0.5814, 0.7376], ["Ta", 0.387, 0.0603, 0.932], ["O", 0.0779, 0.6636, 0.9168], ["O", 0.0987, 0.3415, 0.8021], ["O", 0.1413, 0.6242, 0.7885], ["O", 0.1699, 0.3692, 0.9606], ["O", 0.7851, 0.4894, 0.7061], ["Y", 0.5498, 0.3737, 0.6775], ["O", 0.8133, 0.7543, 0.852], ["O", 0.5636, 0.1919, 0.7972], ["O", 0.5095, 0.2292, 0.9109], ["Y", 0.9452, 0.6477, 0.8665], ["O", 0.1602, 0.8395, 0.6467], ["O", 0.8836, 0.5188, 0.8244], ["Y", 0.9266, 0.4295, 0.7399], ["O", 0.6775, 0.3353, 0.9638], ["O", 0.3272, 0.6552, 0.6445], ["Ta", 0.3056, 0.0003, 0.6756], ["O", 0.8623, 0.7138, 0.9078], ["O", 0.3629, 0.197, 0.861], ["Ta", 0.6631, 0.7037, 0.8777], ["O", 0.8315, 0.1672, 0.6468], ["O", 0.8819, 0.0576, 0.7044], ["O", 0.61, 0.4156, 0.8298], ["O", 0.6764, 0.8624, 0.964], ["O", 0.5991, 0.784, 0.7009], ["O", 0.4357, 0.8993, 0.829], ["Y", 0.1005, 0.1197, 0.726], ["O", 0.7421, 0.2185, 0.7258], ["O", 0.0131, 0.5085, 0.9648], ["O", 0.6305, 0.8303, 0.6442]]}, "definitions": "The barrier for holes is the channel's valence edge less the insulator's, and that for electrons is the insulator's conduction edge less the channel's. By our own rule, the glass's valence edge passes over one filled level for every 20 anions, which in oxides usually puts it 0.2 to 0.7 eV under the highest, and with nitrogen can put it further. Its conduction edge passes over up to as many empty levels that are spread over fewer than ten atoms.", "run_times": ["r²SCAN and HSE06 on the channel's crystal (8 atoms): 8 s on 16 vCPUs (Intel Xeon).", "melt, quench and vibrations of the glass with PET-MAD, 6 runs (99 atoms): 1,060 to 2,200 s each on 4 vCPUs (AMD EPYC, Intel Xeon).", "r²SCAN relaxation of the glass in the DFT code, 6 runs (99 atoms): 220 to 513 s each on 16 vCPUs (AMD EPYC, Intel Xeon).", "levels of the glass in the DFT code, once with HSE06 and twice with dielectric-dependent PBE0, 6 runs (99 atoms): 176 to 459 s each on 16 vCPUs (AMD EPYC, Intel Xeon).", "melt and quench of the insulator on the channel with PET-MAD, 10 runs (273 atoms): 1,175 to 2,125 s each on 16 vCPUs (AMD EPYC, Intel Xeon).", "r²SCAN relaxation of the stack in the DFT code, 10 runs (369 atoms): 215 to 579 s each on 16 vCPUs (AMD EPYC, Intel Xeon)."]}